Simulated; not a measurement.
{"formula": "YbCmO4", "space_group": "R-3m", "property": "magnetic ordering temperature, exchange couplings and magnons", "method": {"name": "r²SCAN linear response, with a classical Monte Carlo", "program": "The DFT code and UppASD 6.0.2", "known_error": "Our tests had too few crystals with such spins to give its error, but a weak ferromagnet's temperature can be over ten times too high."}, "notes": ["These values belong to the calculated collinear order, which may well not be the real one, and another order would have others.", "Because of the f moments of Cm and Yb, none of the figures below is given as a value.", "The spins are turned slightly, with all the electrons free to relax, and the energy is mapped on E = −Σ J e·e over pairs of unit vectors, so a positive J favours parallel spins.", "The response is on a k-mesh of 1,323 points, with 72 empty bands and a smearing of 0.1 eV.", "The Curie–Weiss temperature is much rougher than an ordering temperature, and can have the wrong sign where couplings compete.", "An element's sites are numbered as they come in the structure.", "The remaining notes are on the crystal's structure and ground state.", "Nearly all the compounds of Cm from which the hull is built are copies of like elements' compounds, so a missing competing phase is likelier than usual.", "r²SCAN binds trivalent Yb too weakly, by about 0.6 eV for each Yb atom beyond its usual error, and divalent YbCl₂ by 0.4, in our tests against measurement. It also puts Yb's filled 4f levels too high, which narrows the gap of a compound of divalent Yb or closes it.", "r²SCAN can give a metal moments that are too large, or that the real one lacks, and can choose the wrong order."], "caution": "Some of these results are doubtful; see the notes after them.", "structure": {"cell": {"a": 3.805, "c": 17.958}, "sites": [["Yb", "3a", 0, 0, 0], ["Cm", "3b", 0, 0, 0.5], ["O", "6c", 0, 0, 0.1269], ["O", "6c", 0, 0, 0.3767]], "relaxed_in": "r²SCAN", "starting_structure": "a guess, made by putting other elements into another crystal's structure, with its cell estimated from like compounds, by learned potentials and a fit to DFT's volumes"}, "values": {"curie_temperature_K": null}, "ground_state": {"method": "r²SCAN", "program": "dft", "energy_above_hull_meV_per_atom": 64, "magnetic_order": "ferrimagnetic"}, "notes_on_the_results": {"notes": ["An oxide or a halide without a gap is often a false metal, whose couplings can be far from the real crystal's.", "In this calculation it is a metal. Its spins are Yb 1.18 and Cm 5.18 μB, with what they induce around them. The moments on O1 (0.25 μB) and O2 (0.29 μB) count as induced, and not as spins. Spin–orbit coupling is left out, and the functional describes the f moments of Cm and Yb badly, so what follows may be far from the truth.", "The chief couplings in meV, each with the first atom's number of such neighbours and how their spins lie: Yb–Cm −4.2 (6 at 3.71 Å, opposed), −0.24 (6 at 5.32 Å, opposed); Yb–Yb −0.15 (6 at 3.80 Å, parallel); Cm–Cm +16.6 (6 at 3.80 Å, parallel), +2.4 (6 at 6.38 Å, parallel), +1.8 (6 at 6.59 Å, parallel), +0.6 (12 at 8.34 Å, parallel).", "All of one atom's couplings add up to: Yb +28.3, Cm +165 meV. In such a sum each counts as positive where it favours this order. The model fades them out between 7 and 14 Å, and each sum is of the faded ones, though the chief couplings are given whole. In the model, parallel spins lie 29 meV per spin above this order, with the structure held.", "In the model this order is stable against every small turn, so no spiral, canting or other order lies lower.", "In a classical Monte Carlo (UppASD) it orders at 436 K, against 549 K in mean field. Pairs with the small moments of Yb carry 31% of the couplings. Such moments change their size as they turn, which the model leaves out, so the temperatures are rough. The Curie–Weiss temperature is +452 K. In a ferrimagnet the Curie–Weiss temperature describes only the susceptibility far above the transition, and says little about the transition itself.", "Magnons, by UppASD's linear spin-wave theory without anisotropy: their band is 79 meV wide, and the stiffness D of ħω = Dq² is 360 meV Å². That is an exchange stiffness A of 7.7 pJ/m. The higher magnons would be broadened by the electrons' spin flips.", "The remaining notes are on the crystal's structure and ground state.", "With an open 4f shell on Yb, the crystal may really have a gap: in our tests r²SCAN left none in NaYbS₂, to which HSE06 gave 2.2 eV."]}, "run_times": {"this_property": ["r²SCAN single point (6 atoms, 196 k-points, spin-polarised, light settings): 40 s on 4 vCPUs (Intel Xeon).", "r²SCAN single point with exchange couplings (6 atoms, 1,323 k-points, spin-polarised): 4.8 min on 16 vCPUs (AMD EPYC).", "UppASD, classical Heisenberg Monte Carlo temperature scan with the model's ground state and spin waves (2 spins and 320 couplings per cell, supercells of some thousands of spins): 24 s on 16 vCPUs (AMD EPYC).", "Together these used 86 vCPU-minutes."]}}